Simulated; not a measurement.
{"formula": "Zr2Se3", "space_group": "P-31c", "property": "plasma frequency and Fermi velocity", "method": {"name": "r²SCAN", "program": "The DFT code and BoltzTraP2 26.3.1", "known_error": "In our tests on 28 metals, its plasma frequencies missed the measured ones by 13% in the median and were mostly too high, most of all in the magnets Fe and FeSn, at 1.7 and 2.6 times the measured."}, "notes": ["BoltzTraP2 interpolated the bands from 58 irreducible k-points. The sums over the Fermi surface are at 300 K, without spin–orbit coupling. The plasma frequency is Drude's, unscreened. All electrons are taken to have one mean free path λ, which isn't calculated. Correlations that make electrons heavier are left out.", "The remaining notes are on the crystal's structure and ground state.", "The crystal lies 23 meV per atom above another structure of this formula, one built by analogy with a form of Hf₂Se₃, in space group Cc."], "values": {"plasma_frequency_eV": 2.62, "rms_fermi_velocity_1e5_m_per_s": 3.92, "resistivity_times_mean_free_path_1e-16_ohm_m2": 29.0, "lowest_plasma_frequency_eV": 1.08, "highest_plasma_frequency_eV": 3.12, "resistivity_times_mean_free_path_along_best_axis_1e-16_ohm_m2": 20.7, "resistivity_times_mean_free_path_along_worst_axis_1e-16_ohm_m2": 141}, "structure": {"cell": {"a": 6.541, "c": 12.806}, "sites": [["Zr", "2b", 0, 0, 0], ["Zr", "2c", "1/3", "2/3", 0.25], ["Zr", "4f", "1/3", "2/3", 0.0025], ["Se", "12i", 0.0056, 0.3317, 0.6285]], "relaxed_in": "r²SCAN", "starting_structure": "a calculated one from the Open Quantum Materials Database"}, "ground_state": {"method": "r²SCAN", "program": "dft", "energy_above_hull_meV_per_atom": 23, "magnetic_order": "none"}, "notes_on_the_results": {"notes": ["The plasma frequency is 3.12 eV in the ab plane and 1.08 along c, with a root mean square of 2.62. On their own k-mesh, these sums have 0.41 states per eV and atom at the Fermi level.", "The resistivity times λ is 20.7 × 10⁻¹⁶ Ω m² in the ab plane and 141 along c, with a harmonic mean of 29.0."]}, "run_times": {"this_property": ["r²SCAN single point with band energies, 3 runs (20 atoms, 108 k-points): from 14 s (bands at 28 k-points) to 3.9 min (bands at 320 k-points) on 16 vCPUs, summing to 4.6 min.", "BoltzTraP2, band interpolation and Boltzmann transport, 2 runs (20 atoms): 2 s (7 bands, 28 irreducible k-points) and 2 s (6 bands, 58 irreducible k-points) on 4 vCPUs (Intel Xeon).", "Together these used 74 vCPU-minutes."]}}